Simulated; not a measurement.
{"formula": "LaYO2Se", "space_group": "P2_1/m", "property": "phonon spectrum", "method": {"name": "harmonic phonons by finite displacements in r²SCAN", "program": "The DFT code for the forces and phonopy 4.13 for the interpolation, with our own scripts for the force constants and sums", "known_error": "In our tests of r²SCAN on insulators without moments, the highest optical frequency at Γ, without any longitudinal shift, was typically 1.3% from the measured one (91 crystals) and the entropy at 298 K 1.2% (62), with nine in ten within about 6 and 4%, but one soft polar mode was 30% too low."}, "notes": ["The force constants are from frozen waves at 8 distinct wavevectors, on a superlattice that is at least 8 Å across.", "The LO–TO splitting is from Born charges and ε∞ found by perturbation theory with r²SCAN.", "The optical frequencies at Γ are without the shift of the longitudinal modes.", "The sums over the modes are given whether or not the crystal survives to each temperature, and leave out anharmonicity and thermal expansion.", "An instability between the calculated wavevectors could be missed, as could a weak one to a uniform strain.", "The Debye temperature is that of a Debye spectrum with the same mean frequency, and can lie far from the usual one, which rests on the sound waves.", "The dispersion's lines are in the reciprocal axes of the conventional cell, and run from Γ up to the wave that doubles the primitive cell. A point with * is interpolated, which is least sure for the lowest branches, and can make a real mode imaginary. At ζ = 0 the longitudinal modes have their shift for that direction. On a superlattice under 10 Å across, a low mode with * can be off by half or more, as one was in our test of HfVGe. Here the interpolation may well make the lowest modes too soft.", "Wavevectors q are in the reciprocal axes of the conventional cell.", "The remaining notes are on the crystal's structure and ground state.", "The gap in r²SCAN is typically 20 to 30% too narrow, by our tests."], "caution": "Some of these results are doubtful; see the notes after them.", "structure": {"cell": {"a": 6.674, "b": 4.107, "c": 7.815, "beta": 108.38}, "sites": [["La", "2e", 0.1919, 0.25, 0.4282], ["Y", "2e", 0.1709, 0.25, 0.9204], ["O", "2e", 0.9855, 0.25, 0.6299], ["O", "2e", 0.9853, 0.25, 0.1117], ["Se", "2e", 0.549, 0.25, 0.2466]], "relaxed_in": "r²SCAN", "starting_structure": "a calculated one from the Alexandria database"}, "values": {"has_imaginary_modes": false, "highest_frequency_cm-1": 567, "optical_frequencies_at_gamma_cm-1": [66, 69, 96, 96, 115, 115, 116, 118, 142, 145, 151, 155, 210, 220, 236, 310, 319, 329, 345, 389, 407, 411, 437, 472, 488, 490, 501], "highest_longitudinal_frequency_at_gamma_cm-1": 556, "frequencies_at_zone_boundary_cm-1": {"q = (1/2, 0, 0)": [28, 48, 59, 71, 91, 98, 104, 109, 112, 117, 131, 142, 144, 146, 147, 206, 229, 243, 312, 312, 329, 348, 391, 406, 412, 475, 475, 488, 499, 557], "q = (1/2, 0, 1/2)": [49, 65, 69, 75, 75, 88, 95, 102, 115, 120, 130, 140, 143, 149, 181, 200, 211, 225, 308, 320, 338, 373, 397, 439, 449, 451, 452, 484, 490, 519], "q = (0, 0, 1/2)": [52, 56, 62, 66, 74, 85, 107, 108, 119, 131, 133, 143, 143, 145, 169, 202, 205, 223, 312, 321, 339, 373, 396, 408, 439, 478, 484, 496, 502, 508], "q = (0, 1/2, 0)": [85, 85, 102, 102, 105, 105, 118, 118, 133, 133, 146, 146, 166, 166, 216, 216, 242, 242, 284, 284, 300, 300, 361, 361, 419, 419, 511, 511, 563, 563], "q = (1/2, 1/2, 1/2)": [88, 88, 98, 98, 104, 104, 125, 125, 127, 127, 144, 144, 176, 176, 220, 220, 231, 231, 296, 296, 311, 311, 363, 363, 389, 389, 523, 523, 559, 559], "q = (1/2, 1/2, 0)": [88, 88, 95, 95, 106, 106, 118, 118, 142, 142, 142, 142, 158, 158, 222, 222, 241, 241, 287, 287, 300, 300, 369, 369, 421, 421, 500, 500, 567, 567], "q = (0, 1/2, 1/2)": [90, 90, 97, 97, 112, 112, 120, 120, 131, 131, 150, 150, 158, 158, 220, 220, 236, 236, 290, 290, 311, 311, 361, 361, 391, 391, 538, 538, 557, 557]}, "dispersion_cm-1": {"(ζ, 0, 0)": {"ζ = 0": [0, 0, 0, 66, 69, 96, 96, 115, 115, 116, 120, 142, 145, 155, 188, 210, 221, 236, 310, 319, 329, 345, 390, 407, 411, 472, 482, 488, 490, 558], "ζ = 1/4*": [19, 31, 61, 62, 70, 94, 101, 110, 113, 117, 124, 144, 145, 152, 171, 206, 226, 240, 311, 314, 329, 347, 391, 406, 411, 473, 478, 488, 496, 557], "ζ = 1/2": [28, 48, 59, 71, 91, 98, 104, 109, 112, 117, 131, 142, 144, 146, 147, 206, 229, 243, 312, 312, 329, 348, 391, 406, 412, 475, 475, 488, 499, 557]}, "(0, ζ, 0)": {"ζ = 0": [0, 0, 0, 69, 89, 96, 96, 115, 115, 116, 118, 142, 145, 151, 155, 210, 220, 236, 310, 319, 345, 389, 403, 407, 437, 472, 488, 490, 501, 502], "ζ = 1/4*": [32, 59, 85, 87, 89, 109, 110, 117, 128, 135, 137, 148, 155, 155, 188, 220, 223, 230, 297, 307, 319, 348, 364, 390, 415, 456, 490, 511, 534, 544], "ζ = 1/2": [85, 85, 102, 102, 105, 105, 118, 118, 133, 133, 146, 146, 166, 166, 216, 216, 242, 242, 284, 284, 300, 300, 361, 361, 419, 419, 511, 511, 563, 563]}, "(0, 0, ζ)": {"ζ = 0": [0, 0, 0, 66, 69, 96, 106, 115, 115, 116, 126, 142, 145, 155, 161, 210, 226, 236, 310, 329, 345, 353, 407, 411, 423, 472, 488, 490, 501, 515], "ζ = 1/4*": [29, 35, 61, 64, 71, 85, 99, 112, 119, 127, 129, 143, 144, 153, 163, 206, 216, 230, 311, 328, 333, 377, 385, 418, 430, 475, 486, 494, 499, 512], "ζ = 1/2": [52, 56, 62, 66, 74, 85, 107, 108, 119, 131, 133, 143, 143, 145, 169, 202, 205, 223, 312, 321, 339, 373, 396, 408, 439, 478, 484, 496, 502, 508]}}, "density_of_states": {"bin_width_cm-1": 40, "percent_of_modes": [1, 8, 18, 18, 5, 11, 0, 8, 5, 6, 5, 3, 6, 5, 1]}, "mean_frequency_cm-1": 246, "mean_frequency_by_element_cm-1": {"La": 140, "Y": 179, "O": 399, "Se": 113}, "debye_temperature_of_the_mean_frequency_K": 472, "widest_gap_cm-1": 38, "branch_groups": [{"branches": 18, "range_cm-1": [0, 243], "kinetic_energy_percent": {"Se": 33, "La": 32, "Y": 31}}, {"branches": 12, "range_cm-1": [281, 567], "kinetic_energy_percent": {"O": 95}}], "zero_point_energy_meV_per_atom": 45.8, "vibrational_free_energy_meV_per_atom": {"50 K": 45, "100 K": 42, "200 K": 27, "298 K": 3, "600 K": -112, "1000 K": -321}, "vibrational_entropy_J_per_K_mol_atoms": {"50 K": 2.8, "100 K": 8.9, "200 K": 19.7, "298 K": 27.8, "600 K": 43.9, "1000 K": 56.3}, "isochoric_heat_capacity_J_per_K_mol_atoms": {"50 K": 5.7, "100 K": 12.1, "200 K": 18.8, "298 K": 21.6, "600 K": 24.0, "1000 K": 24.6}, "isochoric_specific_heat_at_298_K_J_per_g_K": 0.319, "mean_on_site_force_constant_N_per_m": {"La": 200, "Y": 205, "O": 161, "Se": 68}, "rms_displacement_along_one_axis_at_298_K_Å": null, "rms_displacement_along_one_axis_at_0_K_Å": null, "rms_displacement_by_axis_at_298_K_Å": null}, "ground_state": {"method": "r²SCAN", "program": "dft", "energy_above_hull_meV_per_atom": 16, "magnetic_order": "none"}, "notes_on_the_results": {"notes": ["No mode is imaginary at the wavevectors that were calculated. Between them the interpolation dips to 7i cm⁻¹ in a few modes, which is probably its own error. Calculated directly at q = (0, 1/8, 0), where it gave 4i, the lowest mode is 17 cm⁻¹.", "The zone's boundary is listed only where a wave doubles the cell. The softest mode there has 44% of its kinetic energy on La, 31% on Y, 14% on Se and 11% on O, and moves the atoms mostly along b.", "The displacements are unsettled and may be far off, and the sums at 50 to 200 K are less sure than the rest, since they rest on the longest waves, which the interpolation makes too soft."]}, "run_times": {"this_property": ["r²SCAN single point, 22 runs (10 atoms): from 17 s to 33 s (both of those: 96 k-points) on 4 vCPUs, summing to 9.4 min.", "r²SCAN single point, 70 runs: from 11 s (20 atoms, 48 k-points) to 81 s (80 atoms, 16 k-points) on 16 vCPUs (AMD EPYC), summing to 26 min.", "r²SCAN DFPT permittivity and Born charges with their ground state (10 atoms, 50 k-points, further k-points of its own for the field's response): 30 s on 16 vCPUs (AMD EPYC).", "phonopy, phonon spectrum and thermal properties from given force constants (10 atoms): 3 s on 4 vCPUs (AMD EPYC).", "phonopy, phonon density of states from given force constants (10 atoms): 2 s on 4 vCPUs (AMD EPYC).", "phonopy, phonon dispersion from given force constants (10 atoms): 1 s on 4 vCPUs (AMD EPYC).", "Together these used 7.7 vCPU-hours."]}}